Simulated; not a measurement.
{"reaction": "SbCl3(PMe3) → SbCl3 + PMe3", "what": "Loss of PMe3 from trichloro(trimethylphosphine)antimony as a neutral molecule, in the gas", "ligands": {"PMe3": "trimethylphosphine"}, "about": "Each species is calculated as one uncharged molecule in vacuum, in its lowest form found, whatever its form in a real solid, liquid or vapour. Molecules are chosen to fill series, and some have never been made.", "series": ["Loss of PMe3 from MCl3(PMe3) as a neutral molecule, in the gas", "Loss of L from SbCl3L as a neutral molecule, in the gas"], "method": {"program": "The DFT code, in Gaussian basis sets, with all electrons and scalar relativity (X2C).", "structures": "Shapes, conformers and spins were searched with the learned potential OrbMol-v2. The lowest few of each spin were then relaxed in PBE0-D3(BJ), which also gave the harmonic vibrations. That used x2c-TZVPPall on C and H, and the energies' basis on other atoms.", "energies": "Single points on those structures, each with a search for lower electronic states, in x2c-TZVPPall (quadruple zeta from K on) with added diffuse functions, and with no counterpoise correction. Open shells are unrestricted, and so is a singlet where that lowers it. Each species has the spin that is lowest in ωB97M-V, which is the main method. ωB97M(2) is a double hybrid.", "CCSD(T)": "On restricted Hartree–Fock orbitals, in x2c-TZVPPall, plus MP2's change on going to x2c-QZVPPall with added diffuse functions. Hf to Hg instead have cc-pwCVTZ-PP and cc-pwCVQZ-PP, with core potentials. The valence is correlated, with any shells just under it, and the rest is frozen. It isn't extrapolated to a complete basis.", "thermal_terms": "An ideal gas at 1 bar, of rigid rotors with PBE0-D3(BJ)'s unscaled harmonic vibrations. The entropy of modes under about 100 cm⁻¹ is damped by Grimme's formula. Only one conformer counts, so entropies and free energies of floppy molecules are rough. All the methods share these terms, and the spin–orbit shift.", "charges_and_bond_orders": "Intrinsic charges and spin populations come from the DFT code's own form of intrinsic atomic orbitals, and bond orders are Wiberg–Mayer indices in similar orbitals.", "spin_orbit_coupling": "Its shift is that of self-consistent two-component PBE0, in a triple-zeta basis with spin–orbit core potentials on heavy atoms. A light degenerate radical has its first-order lowering instead, and a free F, Cl or Br atom has its hydride's shift plus that lowering (an atom's from the DFT code's built-in PBE atom)."}, "check_against_measurements": "This reaction counts as unchecked, as the check had too few cases like it. On 25 measured binding enthalpies of neutral ligands (mostly CO on transition metals, and amines and ethers on group 13), ωB97M-V is off by a mean of 13 kJ/mol (12%), and misses the marks that were set beforehand.", "check_of_the_search": "Of 139 random reactions that were searched again, with 2.5 times the effort and other random starts, 0 of 263 species and 2 of 32 saddles came out over 4 kJ/mol lower. The largest fall in a barrier was 41 kJ/mol (13%). The reaction enthalpies moved by a mean of 0.1 kJ/mol (0.04%). That leaves out 1 whose repeat hadn't ended.", "products_less_reactants": {"enthalpy_at_298_K_kJ_per_mol": {"ωB97M-V": 50.4, "PBE0-D3(BJ)": 75.0, "r²SCAN-D4": 69.5, "ωB97M(2)": 51.1, "CCSD(T)": 52.6}, "agreement": "The 5 values agree on its sign. They span 25 kJ/mol, or 49% of ωB97M-V's.", "its_parts_kJ_per_mol": {"ωB97M-V electronic energy": 58.0, "spin–orbit shift": -0.2, "PBE0-D3(BJ) zero-point energy": -5.4, "heating to 298 K": -2.0}, "PBE0-D3(BJ)_entropy_at_298_K_J_per_mol_K": 164, "ωB97M-V_Gibbs_energy_at_1_bar_kJ_per_mol": {"298 K": 2, "500 K": -34, "700 K": -69}, "D3(BJ)_dispersion's_part_of_PBE0's_value_kJ_per_mol": 28.1}, "the_broken_bond_in_PBE0-D3(BJ)": {"ligand": "PMe3", "distances_Å": {"Sb–P": 2.562}, "bond_order": 0.75, "relaxed_force_constant_N_per_m": 144, "ligand's_intrinsic_charge_e": 0.58, "ligand's_Bader_charge_e": 0.42, "electronic_energy_to_part_the_unrelaxed_fragments_kJ_per_mol": 253, "their_relaxation_afterwards_kJ_per_mol": {"the rest": -141, "the ligand": -29}}, "ceilings_on_the_rate": {"method": "A rough ceiling, as no path was searched: the equilibrium constant, times the rate at which the two products would rejoin if every collision of hard spheres 5 Å across did so, and at most kT/h. A barrier to rejoining, a change of spin or the need to line up makes the real rate lower, perhaps by powers of ten. It's the forward rate alone, in the high-pressure limit, so a small molecule at a reactor's pressure can be far slower, and a surface far faster. The rates aren't checked against measurements, and an error of 10 kJ/mol changes one 8-fold at 300 °C. The methods share their entropies, whose error can be tenfold too, and isn't in the spread.", "200 °C": {"log10_of_the_rate_per_s": {"ωB97M-V": 12.9, "PBE0-D3(BJ)": 10.2, "r²SCAN-D4": 10.8, "ωB97M(2)": 12.8, "CCSD(T)": 12.7}, "spread_across_methods_in_powers_of_ten": 2.7, "in_ωB97M-V": {"set_by": "the products' parting", "ΔH_kJ_per_mol": 48, "log10_of_the_prefactor_of_exp(−ΔH/RT)_per_s": 18.2}}, "300 °C": {"log10_of_the_rate_per_s": {"ωB97M-V": 13.1, "PBE0-D3(BJ)": 11.7, "r²SCAN-D4": 12.2, "ωB97M(2)": 13.1, "CCSD(T)": 13.1}, "spread_across_methods_in_powers_of_ten": 1.4, "at the cap that kT/h sets": ["ωB97M-V", "ωB97M(2)", "CCSD(T)"]}, "400 °C": {"log10_of_the_rate_per_s": {"ωB97M-V": 13.1, "PBE0-D3(BJ)": 12.7, "r²SCAN-D4": 13.1, "ωB97M(2)": 13.1, "CCSD(T)": 13.1}, "spread_across_methods_in_powers_of_ten": 0.5, "at the cap that kT/h sets": ["ωB97M-V", "ωB97M(2)", "CCSD(T)"]}}, "species": [{"species": "SbCl3(PMe3)", "name": "trichloro(trimethylphosphine)antimony", "formula": "C3H9Cl3PSb", "spin": "singlet", "starts_relaxed": {"by the learned potential": 32, "by DFT, until clearly higher": 3}, "in_PBE0-D3(BJ)": {"bonds_to_the_centre": [{"ligand": "Cl", "count": 3, "distances_Å": {"Sb–Cl": 2.504}, "bond_order": 0.62, "relaxed_force_constant_N_per_m": 66, "ligand's_intrinsic_charge_e": -0.51}, {"ligand": "PMe3", "count": 1, "distances_Å": {"Sb–P": 2.562}, "bond_order": 0.75, "relaxed_force_constant_N_per_m": 144, "ligand's_intrinsic_charge_e": 0.58}], "angles_degrees": {"Cl–Sb–Cl": [117], "Cl–Sb–P": [80]}, "centre's_charge_e": {"intrinsic": 0.95, "Bader": 1.48}, "dipole_moment_D": 5.5, "highest_filled_level_eV": -7.11, "orbital_gap_eV": 5.67, "zero_point_energy_kJ_per_mol": 309.8, "entropy_at_298_K_J_per_mol_K": 489, "strongest_harmonic_infrared_bands_[cm⁻¹,km/mol]": [[150, 27], [269, 246], [978, 188], [1307, 49], [1448, 20]], "atoms_Å": "Sb 0.000 0.000 0.000; Cl -2.261 0.881 -0.615; Cl 1.705 1.675 0.742; Cl 0.084 -2.247 1.097; C -2.417 -0.333 2.693; P -0.913 0.588 2.321; C -1.310 2.341 2.451; C 0.281 0.211 3.616; H -2.193 -1.398 2.655; H -2.780 -0.061 3.685; H -3.169 -0.094 1.942; H -2.059 2.587 1.699; H -0.406 2.919 2.265; H -1.695 2.559 3.448; H -0.136 0.473 4.590; H 1.189 0.784 3.433; H 0.511 -0.853 3.582"}}, {"species": "SbCl3", "name": "antimony trichloride", "formula": "Cl3Sb", "spin": "singlet", "starts_relaxed": {"by the learned potential": 16, "by DFT, until clearly higher": 3}, "in_PBE0-D3(BJ)": {"bonds_to_the_centre": [{"ligand": "Cl", "count": 3, "distances_Å": {"Sb–Cl": 2.334}, "bond_order": 0.87, "relaxed_force_constant_N_per_m": 217, "ligand's_intrinsic_charge_e": -0.36}], "angles_degrees": {"Cl–Sb–Cl": [97]}, "centre's_charge_e": {"intrinsic": 1.07, "Bader": 1.61}, "dipole_moment_D": 2.52, "highest_filled_level_eV": -8.58, "orbital_gap_eV": 6.59, "zero_point_energy_kJ_per_mol": 8.9, "entropy_at_298_K_J_per_mol_K": 338, "strongest_harmonic_infrared_bands_[cm⁻¹,km/mol]": [[120, 2], [149, 4], [361, 160], [384, 23]], "atoms_Å": "Sb 0.000 0.000 0.000; Cl -1.268 1.504 1.255; Cl 0.190 1.301 -1.928; Cl 2.081 0.519 0.920"}}, {"species": "PMe3", "name": "trimethylphosphine", "formula": "C3H9P", "smiles": "CP(C)C", "spin": "singlet"}], "run_times": ["search over shapes, conformers and spins, with the learned potential OrbMol-v2, 3 runs (4 to 17 atoms): 13 to 116 s each on 4 vCPUs (AMD EPYC, Intel Xeon).", "PBE0-D3(BJ) relaxations and vibrations, in the DFT code (17 atoms): 626 s on 8 vCPUs (AMD EPYC).", "single points in four functionals, with PBE0's charges and bond orders, in the DFT code (17 atoms): 185 s on 8 vCPUs (AMD EPYC).", "PBE0-D3(BJ) relaxations and vibrations, in the DFT code, 2 runs (4 to 13 atoms): 23 to 112 s each on 4 vCPUs (AMD EPYC).", "single points in four functionals, with PBE0's charges and bond orders, in the DFT code, 2 runs (4 to 13 atoms): 48 to 56 s each on 4 vCPUs (AMD EPYC).", "PBE0 single points without and with spin–orbit coupling, in the DFT code (17 atoms): 22 s on 8 vCPUs (AMD EPYC).", "CCSD(T) in a triple-zeta basis, and MP2 in a quadruple-zeta one, in the DFT code (17 atoms): 325 s on 32 vCPUs (AMD EPYC).", "PBE0 single points without and with spin–orbit coupling, in the DFT code, 2 runs (4 to 13 atoms): 5 s each on 4 vCPUs (AMD EPYC).", "CCSD(T) in a triple-zeta basis, and MP2 in a quadruple-zeta one, in the DFT code (4 atoms): 18 s on 8 vCPUs (AMD EPYC).", "CCSD(T) in a triple-zeta basis, and MP2 in a quadruple-zeta one, in the DFT code (13 atoms): 18 s on 16 vCPUs (AMD EPYC).", "PBE0-D3(BJ) single points of the two unrelaxed fragments, in the DFT code (4 atoms): 17 s on 4 vCPUs (AMD EPYC)."]}